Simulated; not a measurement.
{"formula": "NaH2PO2", "space_group": "C2/m", "property": "relaxed structure and formation energy", "method": {"name": "r²SCAN+rVV10", "program": "dft", "known_error": "On layered crystals in our tests, it missed measured formation enthalpies by 0.08 eV per atom and volumes by 1.9% on average. Its competing phases and elements may have used any of our builds. Put on one zero, their energies agreed within 0.13 meV per atom in nine of ten, but about one magnetic run in fifty ended in another state."}, "notes": ["A learned potential took the relaxation's first steps, and DFT finished it. No distortion of lower symmetry was looked for, except any that an order of spins or orbitals brings, so the crystal may be unstable against one.", "The hull is built from a list of measured and predicted phases of these elements, in the same method. Most of those were relaxed by a learned potential and then loosely by DFT, which in a few left the potential's cell as it was.", "The formation energy leaves out zero-point energy, which matters with so much hydrogen.", "A label such as O1 counts that element's sites, in the structure's order.", "The formation energy is relative to bcc Na, H₂ molecules, black P (measured enthalpies usually start from red P or else from white P, which lies higher) and O₂ molecules.", "Our list of phases has no other structure of this formula, so none was compared.", "The gap in r²SCAN+rVV10 is typically 20 to 30% too narrow, by our tests."], "caution": "Some of these results are doubtful; see the notes after them.", "structure": {"cell": {"a": 10.96, "b": 6.567, "c": 5.136, "beta": 114.01}, "sites": [["Na", "4g", 0, 0.2517, 0], ["H", "8j", 0.1553, 0.1689, 0.5261], ["P", "4i", 0.194, 0, 0.7141], ["O", "4i", 0.1107, 0, 0.8859], ["O", "4i", 0.3438, 0, 0.8653]], "relaxed_in": "r²SCAN+rVV10", "before_relaxation": {"source": "a calculated one from the Alexandria database", "space_group": "C2/m", "cell": {"a": 10.251, "b": 6.556, "c": 6.563, "beta": 108.32}, "sites": [["Na", "4g", 0, 0.2505, 0], ["H", "8j", 0.1643, 0.1698, 0.5705], ["P", "4i", 0.1917, 0, 0.7133], ["O", "4i", 0.0867, 0, 0.8332], ["O", "4i", 0.3439, 0, 0.84]]}}, "values": {"formation_energy_eV_per_atom": -1.401, "energy_above_hull_meV_per_atom": 79, "cohesive_energy_eV_per_atom": 3.91, "band_gap_eV": 5.6, "gap_is_direct": false, "least_direct_gap_eV": 5.71, "density_g_per_cm3": 1.73, "volume_Å3_per_atom": 14.07, "magnetic_order": "none", "dimensions_of_bonding": 2, "is_polar": false, "nearest_neighbours_Å": {"H–P": 1.42, "P–O": 1.5, "Na–O": 2.26}, "neighbours": {"Na": "4 O at 2.26 Å and 2 H at 2.60 Å", "H": "1 P at 1.42 Å and 1 Na at 2.60 Å", "P": "2 H at 1.42 Å and 2 O at 1.50 and 1.51 Å (O–P–O 120°)", "O1": "1 P at 1.51 Å and 2 Na at 2.26 Å", "O2": "1 P at 1.50 Å and 2 Na at 2.26 Å"}, "shortest_distances_of_other_pairs_Å": {"Na–Na": 3.26}, "lowest_mixture_of_other_formulas": [{"formula": "Na2HPO4", "space_group": "P2_1/c", "share_of_atoms": 0.667, "formation_energy_eV_per_atom": -2.206, "structure_is_from": "the Materials Project"}, {"formula": "PH3", "space_group": "Pnma", "share_of_atoms": 0.333, "formation_energy_eV_per_atom": -0.027, "structure_is_from": "our own calculations"}], "energy_above_that_mixture_meV_per_atom": 79}, "measured": ["Measured on NaH2PO2 (phase not stated): formation enthalpy -839 kJ/mol, or -1.45 eV/atom (298 K).", "Measured on NaH2PO2 (phase not stated): formation enthalpy -200.5 kcal/mol (298 K)."], "notes_on_the_results": {"notes": ["The crystal's relaxation moved far from the starting structure.", "Through its 2 H and 4 O, Na shares edges with 2 Na, and corners with 6 P. Through its 2 H and 2 O, P shares corners with 6 Na.", "The strongest bonds, judged by their lengths, form layers, and the shortest contact between those is H–H at 2.44 Å. Between atoms other than H it is P–O at 3.50 Å.", "No moments survive from a start with parallel spins.", "The band gap is indirect, from Γ to the zone-boundary point k = (1, 0, 0). The least direct gap lies at a point near k = (0.64, 0, 0.03). Here k is in the reciprocal axes of the conventional cell."]}, "run_times": {"relaxation_and_ground_state": ["The learned potential PET-MAD, first guess at the structure, which DFT may not use (12 atoms): 10 s on 4 vCPUs (Intel Xeon).", "r²SCAN+rVV10 single point (12 atoms, 48 k-points, spin-polarised): 13 s on 4 vCPUs (Intel Xeon).", "r²SCAN+rVV10 relaxation, 3 runs (12 atoms): from 4 s (60 k-points, 2 steps) to 17 s (48 k-points, 13 steps) on 16 vCPUs (Intel Xeon), summing to 26 s.", "r²SCAN+rVV10 single point with band energies (12 atoms, 60 k-points, bands at 115 k-points): 8 s on 16 vCPUs (Intel Xeon).", "r²SCAN+rVV10 single point with band energies, 2 runs (12 atoms, 60 k-points): 5 s (bands at 10 k-points) and 8 s (bands at 32 k-points) on 4 vCPUs (Intel Xeon).", "Together these used 11 vCPU-minutes."]}}